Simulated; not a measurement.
{"series": "Selective deposition: Ru(cymene)(chd) [(1,3-cyclohexadiene)(p-cymene)ruthenium] on a layer of each inhibitor on bare Cu(111)", "what_changes": "the inhibitor", "about": "These values are gathered from the members' own records, and the series may have further members that aren't given here. A pair of members is compared in the methods that have both. The methods disagree on it if two put it in opposite orders, each by more than any stated margin, and it's otherwise too close to tell if one is within that margin. Signs are counted likewise. A percentage is null where the mean size is within the margin. Agreement between methods doesn't show that they're right.", "quantities": [{"quantity": "the whole precursor's adsorption energy on the full layer, in eV", "methods_and_checks": ["Plane-wave PAW DFT on slabs in the DFT code. Learned potentials proposed the structures, r²SCAN+rVV10 converged them, and any other method is a single point on those. Energies have no zero-point terms. Each member has the fastest of its searched reactions, by transition-state theory at 250 °C and 10 Pa, so the sort can change along the series. A product can fall back until its by-product leaves, or until a further step uses it up, which is assumed to take a second. An H atom that splits off an arriving molecule on a metal is assumed not to return. The layer is one packing in a small periodic cell, on an ideal slab, and a missing molecule repeats in every cell. A real layer has a range of gaps, and boundaries and dirt, and can spread aside to make room. A co-reactant can also change it, as by hydrolysing a silane's remaining ligands. So these numbers don't say whether a real film grows. No barrier in a layer has been checked against a measurement. Forty cases on layers were searched again, from another seed and with twice the effort. In r²SCAN+rVV10, 76 bound states moved by 0.06 eV on average (5% of the binding), and three were lower by 0.2 to 0.9 eV. 126 reactions' tops moved by 0.15 eV (13% of their mean distance from the gas's level): 12 were lower by 0.2 to 1.3 eV, and 14 higher by 0.2 to 1.0. So the fastest rate at 250 °C moved over a hundredfold on 17 of 75 faces. Both searches share their potentials and their rules for sites, and can miss the same path. These are calculated steps on ideal slabs, and no forecast of whether or where a film grows, even where the methods agree. A rule that we built on such steps called 22 of 50 published cases of selective deposition rightly (44%), where always saying “no selectivity” gets 25."], "members": [{"member": "BuSH [butanethiol]", "r²SCAN+rVV10": -0.54, "rev-vdW-DF2": -0.51, "optB88-vdW": -0.79}]}, {"quantity": "the energy of the fastest reaction's top on the full layer, from the reactants, in eV", "methods_and_checks": ["Plane-wave PAW DFT on slabs in the DFT code. Learned potentials proposed the structures, r²SCAN+rVV10 converged them, and any other method is a single point on those. Energies have no zero-point terms. Each member has the fastest of its searched reactions, by transition-state theory at 250 °C and 10 Pa, so the sort can change along the series. A product can fall back until its by-product leaves, or until a further step uses it up, which is assumed to take a second. An H atom that splits off an arriving molecule on a metal is assumed not to return. The layer is one packing in a small periodic cell, on an ideal slab, and a missing molecule repeats in every cell. A real layer has a range of gaps, and boundaries and dirt, and can spread aside to make room. A co-reactant can also change it, as by hydrolysing a silane's remaining ligands. So these numbers don't say whether a real film grows. No barrier in a layer has been checked against a measurement. Forty cases on layers were searched again, from another seed and with twice the effort. In r²SCAN+rVV10, 76 bound states moved by 0.06 eV on average (5% of the binding), and three were lower by 0.2 to 0.9 eV. 126 reactions' tops moved by 0.15 eV (13% of their mean distance from the gas's level): 12 were lower by 0.2 to 1.3 eV, and 14 higher by 0.2 to 1.0. So the fastest rate at 250 °C moved over a hundredfold on 17 of 75 faces. Both searches share their potentials and their rules for sites, and can miss the same path. These are calculated steps on ideal slabs, and no forecast of whether or where a film grows, even where the methods agree. A rule that we built on such steps called 22 of 50 published cases of selective deposition rightly (44%), where always saying “no selectivity” gets 25."], "members": [{"member": "BuSH [butanethiol]", "note": "Ru(cymene)(chd) → C₁₆H₂₁Ru* + H*, by C–H scission. Its top is a constrained structure, and no saddle.", "r²SCAN+rVV10": 3.56, "rev-vdW-DF2": 3.51, "optB88-vdW": 3.02}]}, {"quantity": "the whole precursor's adsorption energy on the layer with one molecule missing, in eV", "methods_and_checks": ["Plane-wave PAW DFT on slabs in the DFT code. Learned potentials proposed the structures, r²SCAN+rVV10 converged them, and any other method is a single point on those. Energies have no zero-point terms. Each member has the fastest of its searched reactions, by transition-state theory at 250 °C and 10 Pa, so the sort can change along the series. A product can fall back until its by-product leaves, or until a further step uses it up, which is assumed to take a second. An H atom that splits off an arriving molecule on a metal is assumed not to return. The layer is one packing in a small periodic cell, on an ideal slab, and a missing molecule repeats in every cell. A real layer has a range of gaps, and boundaries and dirt, and can spread aside to make room. A co-reactant can also change it, as by hydrolysing a silane's remaining ligands. So these numbers don't say whether a real film grows. No barrier in a layer has been checked against a measurement. Forty cases on layers were searched again, from another seed and with twice the effort. In r²SCAN+rVV10, 76 bound states moved by 0.06 eV on average (5% of the binding), and three were lower by 0.2 to 0.9 eV. 126 reactions' tops moved by 0.15 eV (13% of their mean distance from the gas's level): 12 were lower by 0.2 to 1.3 eV, and 14 higher by 0.2 to 1.0. So the fastest rate at 250 °C moved over a hundredfold on 17 of 75 faces. Both searches share their potentials and their rules for sites, and can miss the same path. These are calculated steps on ideal slabs, and no forecast of whether or where a film grows, even where the methods agree. A rule that we built on such steps called 22 of 50 published cases of selective deposition rightly (44%), where always saying “no selectivity” gets 25."], "members": [{"member": "BuSH [butanethiol]", "r²SCAN+rVV10": -0.76, "rev-vdW-DF2": -0.65, "optB88-vdW": -1.0}]}, {"quantity": "the energy of the fastest reaction's top on the layer with one molecule missing, from the reactants, in eV", "methods_and_checks": ["Plane-wave PAW DFT on slabs in the DFT code. Learned potentials proposed the structures, r²SCAN+rVV10 converged them, and any other method is a single point on those. Energies have no zero-point terms. Each member has the fastest of its searched reactions, by transition-state theory at 250 °C and 10 Pa, so the sort can change along the series. A product can fall back until its by-product leaves, or until a further step uses it up, which is assumed to take a second. An H atom that splits off an arriving molecule on a metal is assumed not to return. The layer is one packing in a small periodic cell, on an ideal slab, and a missing molecule repeats in every cell. A real layer has a range of gaps, and boundaries and dirt, and can spread aside to make room. A co-reactant can also change it, as by hydrolysing a silane's remaining ligands. So these numbers don't say whether a real film grows. No barrier in a layer has been checked against a measurement. Forty cases on layers were searched again, from another seed and with twice the effort. In r²SCAN+rVV10, 76 bound states moved by 0.06 eV on average (5% of the binding), and three were lower by 0.2 to 0.9 eV. 126 reactions' tops moved by 0.15 eV (13% of their mean distance from the gas's level): 12 were lower by 0.2 to 1.3 eV, and 14 higher by 0.2 to 1.0. So the fastest rate at 250 °C moved over a hundredfold on 17 of 75 faces. Both searches share their potentials and their rules for sites, and can miss the same path. These are calculated steps on ideal slabs, and no forecast of whether or where a film grows, even where the methods agree. A rule that we built on such steps called 22 of 50 published cases of selective deposition rightly (44%), where always saying “no selectivity” gets 25."], "members": [{"member": "BuSH [butanethiol]", "note": "Ru(cymene)(chd) → C₁₆H₂₁Ru* + H*, by C–H scission.", "r²SCAN+rVV10": 1.89, "rev-vdW-DF2": 2.23, "optB88-vdW": 1.81}]}]}